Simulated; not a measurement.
{"formula": "La2Ti2O7", "space_group": "P2_1", "property": "point defect", "of": {"defect": "La vacancy", "site": ["La", "2a", 0.2267, 0.5906, 0.4026]}, "method": {"name": "HSE06 supercell at one k-point, with the atoms relaxed from where r²SCAN left them after a search in PBEsol, and corrected for its size, with r²SCAN's changes of energy in a larger supercell of 176 atoms", "program": "VASP 6.6.1, with our DFT code for the band gap and the permittivities, and pydefect 0.10.1 for the correction", "known_error": "This sort of defect wasn't checked systematically, but donors' levels deeper than 0.1 eV were 0.3 eV from measured ones on average, and anion vacancies' 0.5 eV; those tests had no larger supercell and no relaxation in the hybrid."}, "notes": ["At a charge of −1 or above, the vacancy's holes can bond the anions around it in many ways. So further starting structures brought those anions together, or moved one towards the empty site. The most promising new structures, if any, were also relaxed in r²SCAN, and count where it finds them clearly lower. A still lower one isn't ruled out.", "Only the nearest neighbours are listed, so longer bonds may be left out. An element's sites are numbered in the order in which the structure lists them.", "The remaining notes are on the crystal's structure and ground state.", "In a wide-gap oxide of Ti, V, Nb, Ta, Mo or W, the gap in r²SCAN is typically 0 to 15% below the measured edge of absorption, by our tests."], "caution": "Some of these results are doubtful; see the notes after them.", "values": {"host_band_gap_eV": 4.56, "stable_charges": [3, 2, 1, -1, -3], "further_charges_may_be_stable": true, "transition_levels": [{"charges": "+3/+2", "above_valence_band_eV": 0.79, "below_conduction_band_eV": 3.78}, {"charges": "+2/+1", "above_valence_band_eV": 1.03, "below_conduction_band_eV": 3.53}, {"charges": "+1/-1", "above_valence_band_eV": 1.15, "below_conduction_band_eV": 3.41}, {"charges": "-1/-3", "above_valence_band_eV": 1.33, "below_conduction_band_eV": 3.23}]}, "structure": {"cell": {"a": 7.784, "b": 5.564, "c": 13.078, "beta": 98.57}, "sites": [["La", "2a", 0.1474, 0, 0.0819], ["La", "2a", 0.2267, 0.5906, 0.4026], ["La", "2a", 0.2792, 0.0963, 0.6148], ["La", "2a", 0.3505, 0.5429, 0.8894], ["Ti", "2a", 0.0318, 0.5845, 0.6193], ["Ti", "2a", 0.0775, 0.0533, 0.8225], ["Ti", "2a", 0.4168, 0.5491, 0.1741], ["Ti", "2a", 0.4726, 0.0858, 0.379], ["O", "2a", 0.0334, 0.3308, 0.5178], ["O", "2a", 0.0297, 0.8959, 0.686], ["O", "2a", 0.0864, 0.7929, 0.9076], ["O", "2a", 0.1033, 0.3861, 0.7266], ["O", "2a", 0.1216, 0.2734, 0.9303], ["O", "2a", 0.1741, 0.6319, 0.1952], ["O", "2a", 0.2233, 0.0508, 0.3924], ["O", "2a", 0.2733, 0.6612, 0.5932], ["O", "2a", 0.3274, 0.0217, 0.8084], ["O", "2a", 0.3834, 0.2782, 0.1028], ["O", "2a", 0.4033, 0.7633, 0.0611], ["O", "2a", 0.4381, 0.4001, 0.3154], ["O", "2a", 0.476, 0.3302, 0.5197], ["O", "2a", 0.4897, 0.8919, 0.2704]], "relaxed_in": "r²SCAN", "starting_structure": "a measured one from the Crystallography Open Database"}, "ground_state": {"method": "r²SCAN", "program": "our DFT code", "energy_above_hull_meV_per_atom": 0, "magnetic_order": "none"}, "notes_on_the_results": {"notes": ["Charges from +3 to −3 were calculated, in a supercell of 88 atoms whose images lie 9.6 Å apart. There, at one mean-value k-point, away from Γ, VASP relaxed 208 defect structures with PBEsol, and then, with r²SCAN, the best at each charge that the defect held. A relaxation stops, often at its first step in the second functional, once it is predicted to gain under 4 meV more in the first or 8 meV in the second, and that gain is counted. One that runs out of steps may have up to 50 meV left. The size correction (after Kumagai and Oba) uses a static permittivity of 39 to 93 by axis. Each of three sites of La had its own search through the charges. The numbers here are for the site La2, on which the defect costs least in r²SCAN, to within 0.1 eV, in mid-gap. Of the four sites that La has, only three were calculated.", "VASP then relaxed the perfect cell and eight of the defect's structures in HSE06, on the same lattice. The perfect cell's atoms moved by up to 0.03 Å, which gained 0.09 eV, and the defect's structures were given the same moves beforehand. The valence-band top is the perfect cell's highest level, moved by r²SCAN's step from its k-point to the true top. The gap of 4.56 eV is HSE06's by our DFT code on r²SCAN's structure, plus the 0.08 eV by which relaxing widened it at the cell's k-point.", "With r²SCAN, VASP also relaxed the states that are stable or nearly so in a larger supercell, of 176 atoms whose images lie 13.6 Å apart, and corrected them likewise. That changed their energies by +0.23 eV at +3, +0.05 eV at +2, −0.02 eV at +1, +0.12 eV at 0, +0.05 eV at −1, +0.03 eV at −2 and +0.04 eV at −3. HSE06 wasn't run in that cell, and its energies at those charges are given the same changes. A still larger cell might move a level by up to as much again, either way.", "As the Fermi level rises through the gap, the defect's charge goes from +3 to +2, then +1, then −1, then −3. (+3/+2) lies 0.79 eV above the valence-band top and 3.78 eV below the conduction-band bottom. (+2/+1) lies 1.03 eV above the valence-band top and 3.53 eV below the conduction-band bottom. (+1/−1) lies 1.15 eV above the valence-band top and 3.41 eV below the conduction-band bottom. It takes more than one electron at once, but there the charge 0 lies 0.09 eV higher, so near that a negative U isn't shown. (−1/−3) lies 1.33 eV above the valence-band top and 3.23 eV below the conduction-band bottom. It takes more than one electron at once (negative U), and there the charge −2 lies 0.41 eV higher.", "Counting from the valence-band top, the study from r²SCAN's energies, in HSE06's gap of 4.48 eV on r²SCAN's structure, has (+3/+2) at 0.43 eV; (+2/+1) at 0.95 eV; (+1/−1) at 1.01 eV; (−1/−3) at 1.18 eV.", "At a charge of −3, its 9 nearest O (at first 2.38 to 2.77 Å away) move about 0.15 Å outwards. At a charge of −1, one O atom nearby moves 1.0 Å, and then has 1 O at 1.45 Å. At a charge of +1, one O atom nearby moves 1.0 Å, and then has 1 O at 1.45 Å, while one other O atom moves 1.0 Å, and 4 atoms have between them formed 2 O–O bonds of 1.45 Å. At a charge of +2, with one unpaired electron and 89% of the atoms' spin on two O, one O atom nearby moves 1.1 Å, and then has 1 O at 1.31 Å, while 2 other O atoms move 0.6 to 0.9 Å, and 4 atoms have between them formed 2 O–O bonds of 1.31 to 1.45 Å. At a charge of +3, one O atom nearby moves 1.9 Å towards the site, and then has 2 O at 1.42 Å, while 3 other O atoms move 1.1 to 1.3 Å, and 5 atoms have between them formed 3 O–O bonds of 1.41 to 1.44 Å.", "The defect's own relaxation in HSE06 gained 0.08 eV at +3, 0.12 eV at +2, 0.06 eV at +1, 0.07 eV at 0, 0.06 eV at −1, 0.04 eV at −2 and 0.03 eV at −3.", "The following capture's numbers are only for information, and aren't settled, since one of its two states isn't counted as stable. At a charge of −1 the defect can capture an electron from the conduction-band bottom, which frees 2.82 eV. The atoms then move, by 6.4 amu^½ Å in mass-weighted distance, and give 2.96 eV to phonons, which is more than that, so it gives off no light. Of that relaxation, 0.20 eV is the correction for the cell's size, mostly for the ions' polarisation beyond it. The motion and its forces are only those within the cell. By the forces that set off that motion, the phonons' mean energy is 21 meV, and so the Huang–Rhys factor is 139. The two states' parabolas cross 0.00 eV up, which is the classical barrier to capture without light. Any error in HSE06's gap passes into these energies. This capture is at the level (−1/−2), 1.74 eV above the valence-band top and 2.82 eV below the conduction-band bottom. That isn't among the levels above, since the state at a charge of −2 misses being stable by 0.41 eV where it comes nearest. In that state, with one unpaired electron and 72% of the atoms' spin on one O, its 9 nearest O (at first 2.38 to 2.77 Å away) move about 0.1 Å outwards.", "The levels on the other sites are only for information, and are from r²SCAN's energies in the first supercell, counted from HSE06's valence-band top. On La3 it costs 0.34 eV more in mid-gap, and has (+2/+1) at 1.02 eV; (+1/−3) at 1.16 eV. On La4 it costs 1.21 eV more in mid-gap, and has (+3/+2) at 1.00 eV; (+2/−3) at 1.31 eV. Another site is within 0.1 eV of the cheapest somewhere in the gap, and its donor and acceptor levels may differ from the reported site's by over 0.25 eV, so the real crystal may have both sites' levels.", "In the study in r²SCAN, the last hole at a charge of +3 is bound hardly more deeply, if at all, than one that traps itself in the perfect crystal, which gains 0.61 eV with its self-interaction avoided. So it may belong or pass to the host, and that charge may not be stable. In such a compound of Ti, HSE06's gap may be too wide as well as too narrow, and the levels' depths err with it."]}, "run_times": {"this_property": ["Our DFT code, r²SCAN single point (44 atoms, 18 k-points): 28 s on 4 vCPUs (Intel Xeon 6975P-C).", "Our DFT code, HSE06 single point with band energies (44 atoms, 12 k-points, bands at 7 k-points): 14 min on 16 vCPUs (AMD EPYC).", "Our DFT code, r²SCAN single point with band energies (44 atoms, 36 k-points, bands at 4 k-points): 53 s on 4 vCPUs (AMD EPYC 9R45).", "Our DFT code, r²SCAN DFPT Γ-point phonons, permittivity and Born charges with their ground state (44 atoms, 18 k-points, further k-points of its own for the field's response): 3.8 min on 16 vCPUs (AMD EPYC).", "Our DFT code, r²SCAN DFPT Γ-point phonons with their ground state (44 atoms, 72 k-points): 27 min on 16 vCPUs (AMD EPYC).", "pydefect, finite-size charge corrections, 275 runs: 2 to 10 s each on 4 vCPUs, summing to 12 min.", "Its runs, timed or not, include those on the perfect crystal, and the semilocal search for the defect's structures."]}}